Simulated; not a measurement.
{"material": "amorphous Ge₁₉Te₇₂S₉", "nominal_atomic_percent": {"Ge": 19.0, "S": 9.0, "Te": 72.0}, "how_its_cells_were_made": "A learned potential (a NEP) cooled 6 melts of about 100 atoms (starting temperature 1200 K) at 0.7 K/ps, under 0.3 GPa, and another, PET-MAD, annealed them. VASP, in r²SCAN+rVV10 without spin, then relaxed each glass's atoms and volume at 0 K. The melts were cooled under a load, which was chosen to bring six trial glasses near their measured densities. So fast a quench leaves more disorder than a real glass has, and the composition may really crystallise or unmix.", "cell": "Number 2 of 6. One cell's values scatter about the glass's.", "atoms_in_the_cell": {"Ge": 19, "S": 9, "Te": 72}, "structure": {"method": "A learned potential's quench, last relaxed in r²SCAN+rVV10 by our DFT code.", "cubic_cell_side_angstrom": 15.282, "positions_angstrom": {"Ge": [[10.17, 8.08, 1.05], [1.0, 10.2, 4.66], [12.94, 1.62, 13.33], [10.62, 3.26, 6.21], [13.74, 10.57, 8.81], [6.86, 13.14, 4.66], [13.81, 2.09, 5.1], [5.17, 11.18, 6.86], [8.47, 1.27, 14.09], [8.91, 9.8, 13.3], [3.13, 9.37, 9.3], [8.31, 10.95, 2.61], [0.77, 2.5, 14.43], [10.92, 3.65, 15.18], [14.63, 11.24, 1.29], [1.66, 2.28, 2.49], [1.93, 11.45, 8.23], [11.71, 14.82, 6.07], [13.86, 14.32, 3.34]], "S": [[12.62, 3.97, 5.4], [12.12, 1.75, 0.15], [14.95, 0.74, 13.58], [13.47, 0.73, 6.85], [13.15, 1.17, 3.19], [12.48, 13.2, 4.73], [7.21, 11.99, 6.57], [5.17, 10.4, 8.93], [0.08, 3.23, 1.16]], "Te": [[5.32, 11.07, 12.18], [8.86, 5.08, 5.58], [7.81, 7.83, 2.2], [9.59, 10.48, 10.86], [6.24, 6.8, 7.34], [4.77, 1.62, 8.82], [10.78, 3.09, 8.85], [6.89, 5.24, 9.58], [8.81, 9.07, 4.44], [8.19, 14.74, 10.24], [9.42, 3.73, 2.03], [2.0, 15.07, 1.77], [0.97, 9.08, 13.67], [4.59, 4.58, 4.82], [7.33, 4.87, 0.79], [3.99, 13.25, 13.2], [12.63, 9.0, 11.32], [9.88, 11.96, 14.47], [9.69, 3.26, 12.86], [1.3, 13.14, 10.24], [3.15, 4.9, 9.27], [1.03, 2.76, 5.01], [1.9, 11.41, 0.8], [1.41, 6.17, 4.02], [9.62, 15.26, 0.8], [13.82, 13.27, 9.61], [5.45, 0.03, 4.87], [4.62, 9.33, 5.07], [6.42, 9.83, 14.4], [7.08, 14.15, 0.9], [11.07, 10.6, 1.31], [6.83, 3.06, 5.47], [4.33, 7.61, 14.75], [13.44, 13.52, 0.89], [3.43, 13.09, 6.8], [11.28, 10.83, 7.77], [13.88, 10.12, 3.48], [0.41, 7.88, 6.02], [3.38, 7.61, 7.16], [3.68, 4.42, 12.02], [8.05, 2.64, 9.25], [11.34, 0.13, 11.93], [11.99, 6.69, 2.25], [3.78, 3.86, 2.23], [9.31, 13.17, 3.92], [12.72, 5.58, 15.1], [9.76, 1.04, 5.13], [1.54, 6.65, 0.15], [3.14, 1.62, 14.59], [5.53, 11.48, 3.1], [3.93, 7.28, 12.05], [1.36, 12.35, 13.4], [7.32, 14.5, 12.88], [1.01, 13.96, 4.14], [10.11, 7.55, 13.81], [8.05, 8.75, 9.3], [13.04, 4.0, 12.25], [5.87, 1.06, 2.13], [0.03, 8.0, 11.31], [6.29, 2.57, 14.74], [2.35, 8.24, 2.36], [10.76, 13.54, 8.12], [5.78, 14.36, 8.89], [0.64, 1.58, 9.42], [13.58, 9.69, 14.72], [12.51, 12.92, 12.08], [12.29, 7.7, 8.88], [0.55, 4.47, 12.7], [15.12, 11.74, 6.66], [0.51, 4.37, 8.97], [2.9, 1.44, 10.94], [9.75, 6.5, 9.39]]}}, "density": {"method": "The volume that VASP's r²SCAN+rVV10 gave after the learned potential's quench.", "known_error": "It was about 4% under the measured density in 32 chalcogenide glasses and films.", "g_per_cm3": 5.05}, "thermal_conductivity": {"method": "Calculated by the harmonic theory of Allen and Feldman, in r²SCAN+rVV10 without spin, by our plane-wave PAW DFT code. That relaxed the cell's atoms again at its volume, to 0.003 eV/Å, and found its force constants by perturbation theory, at 300 eV and Γ. They were interpolated to 4×4×4 wavevectors, with the long-ranged forces of the Born charges. A mode's diffusivity sums its couplings to the others by the heat flux, and we gave that sum's delta function a Gaussian's standard deviation of 0.29 meV, which is four spacings of the lower half of the modes. The modes have Bose–Einstein statistics, and the structure is frozen at every temperature. Anharmonicity, the long free paths of sound waves, any electrons' heat and a film's interfaces are left out.", "known_error": "It usually reads low, and it failed its check on changes. For about 35 chalcogenide glasses and films at room temperature, it gave a median of about 0.75 of the measured value, and 0.6 to 1.15 for eight in ten. Most bulk selenides read about 0.7, as did Ge₂Sb₂Te₅, the best-measured film, while one laboratory's films and two Te-rich glasses mostly read high. It followed the changes among bulk Ge–Ga–Se glasses, but among like tellurides it did worse than assuming none. Other temperatures are unchecked, and many such glasses soften or crystallise below 600 K.", "at_300_k_w_per_m_k": 0.119, "along_x_y_and_z_at_300_k_w_per_m_k": [0.134, 0.114, 0.11], "by_temperature_w_per_m_k": {"100 K": 0.112, "150 K": 0.116, "200 K": 0.118, "250 K": 0.119, "300 K": 0.119, "400 K": 0.12, "500 K": 0.12, "600 K": 0.12}}, "dielectric_response": {"method": "Perturbation theory in r²SCAN+rVV10 by our DFT code, on one shifted k-point, with the ions' part from the harmonic modes at Γ. One soft mode can dominate that part in a cell.", "known_error": "These weren't checked against measurements, and defect levels in a quenched cell's gap can inflate them. In 99 chalcogenide cells the electronic constant was a median 6% above that of a method in VASP, and the static one 9%. In this cell, the program warned that the k-points may be too few for this response.", "electronic_dielectric_constant": 14.1, "static_dielectric_constant": 28.1, "mean_born_charges_e": {"Ge": 2.38, "S": -2.05, "Te": -0.37}}, "run_times": ["r²SCAN+rVV10 relaxation, perturbation theory with a field and Allen–Feldman sums in our DFT code (100 atoms): 3,363 s on 16 vCPUs (AMD EPYC)."]}